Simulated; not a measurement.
{"formula": "Ta2Nb5W5", "space_group": "C2/m", "property": "plasma frequency and Fermi velocity", "method": {"name": "r²SCAN", "program": "The DFT code and BoltzTraP2 26.3.1", "known_error": "In our tests on 28 metals, its plasma frequencies missed the measured ones by 13% in the median and were mostly too high, most of all in the magnets Fe and FeSn, at 1.7 and 2.6 times the measured."}, "notes": ["BoltzTraP2 interpolated the bands from 15353 irreducible k-points. The sums over the Fermi surface are at 300 K, without spin–orbit coupling. The plasma frequency is Drude's, unscreened. All electrons are taken to have one mean free path λ, which isn't calculated. Correlations that make electrons heavier are left out."], "structure": {"cell": {"a": 13.693, "b": 3.223, "c": 10.326, "beta": 116.35}, "sites": [["Ta", "4i", 0.4132, 0, 0.7508], ["Nb", "2a", 0, 0, 0], ["Nb", "4i", 0.085, 0, 0.7506], ["Nb", "4i", 0.1652, 0, 0.5042], ["W", "2d", 0, 0.5, 0.5], ["W", "4i", 0.2492, 0, 0.2441], ["W", "4i", 0.3297, 0, 0.9966]], "relaxed_in": "r²SCAN", "starting_structure": "a calculated one from the Alexandria database"}, "values": {"plasma_frequency_eV": 6.26, "rms_fermi_velocity_1e5_m_per_s": 5.67, "resistivity_times_mean_free_path_1e-16_ohm_m2": 7.8, "lowest_plasma_frequency_eV": 5.62, "highest_plasma_frequency_eV": 7.31, "resistivity_times_mean_free_path_along_best_axis_1e-16_ohm_m2": 5.72, "resistivity_times_mean_free_path_along_worst_axis_1e-16_ohm_m2": 10.0}, "ground_state": {"method": "r²SCAN", "program": "dft", "energy_above_hull_meV_per_atom": 33, "magnetic_order": "none"}, "notes_on_the_results": {"notes": ["The plasma frequency is 7.31 eV along b, 5.70 at 8° from a and 5.62 at 8° from the normal to the ab plane, with a root mean square of 6.26. On their own k-mesh, these sums have 0.79 states per eV and atom at the Fermi level.", "The resistivity times λ is 5.72 × 10⁻¹⁶ Ω m² along b, 9.10 at 4° from a and 10.0 at 4° from the normal to the ab plane, with a harmonic mean of 7.80."]}, "run_times": {"this_property": ["r²SCAN single point with band energies, 30 runs (12 atoms, 240 k-points): from 14 s (bands at 111 k-points) to 46 s (bands at 1,097 k-points) on 16 vCPUs (AMD EPYC), summing to 17 min.", "BoltzTraP2, band interpolation and Boltzmann transport, 4 runs (12 atoms): from 8 s (13 bands, 111 irreducible k-points) to 29 s (14 bands, 2,169 irreducible k-points) on 4 vCPUs (AMD EPYC), summing to 58 s.", "BoltzTraP2, band interpolation and Boltzmann transport, 2 runs (12 atoms, 14 bands): 95 s (5,931 irreducible k-points) and 16 min (15,353 irreducible k-points) on 32 vCPUs.", "Together these used 14 vCPU-hours."]}}